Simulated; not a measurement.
{"formula": "Ag3IO6", "space_group": "C2/m", "property": "band gap", "method": {"name": "HSE06, without phonons or spin–orbit coupling, but for the values that name the coupling", "program": "dft", "known_error": "In our tests on 80 compounds of Cu or Ag, HSE06 missed the measured gap by 0.35 eV on average, and was usually too narrow."}, "notes": ["HSE06's band edges were sought on its k-mesh, at points where the ground state's bands lie at or near their edges, and where its own levels pointed to a narrower gap. So a place that symmetry doesn't fix is usually taken from those bands, and is only rough.", "The change that spin–orbit coupling makes to the gap is from HSE06 made self-consistent with it.", "Coordinates of k are in the reciprocal axes of the conventional cell."], "values": {"band_gap_eV": 0.9, "gap_type": "indirect", "valence_top_at": "near k = (0.98, 0.37, −0.49)", "conduction_bottom_at": "near k = (0.27, 0.57, −0.07)", "least_direct_gap_eV": 0.96, "least_direct_gap_at": "near k = (0.22, 0.45, 0.09)", "band_gap_with_spin_orbit_eV": 0.88, "least_direct_gap_with_spin_orbit_eV": 0.94}, "structure": {"cell": {"a": 10.651, "b": 5.346, "c": 4.942, "beta": 111.27}, "sites": [["Ag", "2a", 0, 0, 0], ["Ag", "4i", 0.2281, 0, 0.7165], ["I", "2d", 0, 0.5, 0.5], ["O", "4i", 0.3385, 0, 0.1882], ["O", "8j", 0.0813, 0.2477, 0.3358]], "relaxed_in": "r²SCAN", "starting_structure": "a calculated one from the Alexandria database"}, "ground_state": {"method": "r²SCAN", "program": "dft", "energy_above_hull_meV_per_atom": 53, "band_gap_eV": 0.29, "band_gap_with_spin_orbit_eV": 0.29, "magnetic_order": "none"}, "notes_on_the_results": {"notes": ["The coupling changes the ground state's gap by at most a third, and on average narrows its direct gaps by under a third of the least one, so the bands are taken not to be inverted by it."]}, "run_times": {"this_property": ["HSE06 single point with band energies, 4 runs (10 atoms, 135 k-points): from 19 s (bands at 16 k-points) to 97 s (bands at 13 k-points) on 16 vCPUs, summing to 3.0 min.", "HSE06 single point (10 atoms, 135 k-points): 23 s on 16 vCPUs (Intel Xeon).", "HSE06+SOC single point with band energies, 3 runs (10 atoms, 135 k-points): from 5.2 min (bands at 4 k-points) to 5.4 min (bands at 17 k-points) on 16 vCPUs (Intel Xeon), summing to 16 min.", "Together these used 5.1 vCPU-hours."]}}